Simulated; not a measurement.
{"formula": "Mg6Ir2Cu", "space_group": "P-3m1", "property": "electric field gradients and quadrupole couplings", "method": {"name": "r²SCAN", "program": "dft", "known_error": "These runs use's own PAW data, which differ from the ground state's."}, "notes": ["The gradients are for atoms at rest. Vzz is the tensor's principal value of largest size. A coupling is the size of eQVzz/h, for the isotope's tabulated quadrupole moment Q (Stone, IAEA, INDC(NDS)-0833, 2021). A site's number counts its element's sites in the structure's order.", "Spin–orbit coupling is left out, which can move the gradients at and beside Ir. In our tests it moved some heavy elements' by next to nothing, and Bi's in Bi₂Se₃ by over half."], "caution": "Some of these results are doubtful; see the notes after them.", "values": {"sites": {"Mg1": {"Vzz_1e21_V_per_m2": 1.91, "asymmetry": 0.0, "isotope": "25Mg", "quadrupole_coupling_size_MHz": 9.18, "highest_NQR_line_MHz": 2.75}, "Mg2": {"Vzz_1e21_V_per_m2": 0.11, "asymmetry": 0.0, "isotope": "25Mg", "quadrupole_coupling_size_MHz": 0.55, "highest_NQR_line_MHz": 0.165}, "Mg3": {"Vzz_1e21_V_per_m2": -1.3, "asymmetry": 0.0, "isotope": "25Mg", "quadrupole_coupling_size_MHz": 6.27, "highest_NQR_line_MHz": 1.88}, "Ir": {"Vzz_1e21_V_per_m2": -3.47, "asymmetry": 0.0, "Vzz_axis": "along c (towards a neighbouring Mg)", "isotope": "191Ir", "quadrupole_coupling_size_MHz": 68.4, "highest_NQR_line_MHz": 34.2}, "Cu": {"Vzz_1e21_V_per_m2": 1.13, "asymmetry": 0.0, "isotope": "63Cu", "quadrupole_coupling_size_MHz": 6.02, "highest_NQR_line_MHz": 3.01}}}, "structure": {"cell": {"a": 4.517, "c": 8.375}, "sites": [["Mg", "2c", 0, 0, 0.2989], ["Mg", "2d", "1/3", "2/3", 0.0924], ["Mg", "2d", "1/3", "2/3", 0.4337], ["Ir", "2d", "1/3", "2/3", 0.7604], ["Cu", "1a", 0, 0, 0]], "relaxed_in": "r²SCAN", "starting_structure": "a calculated one from the Alexandria database"}, "ground_state": {"method": "r²SCAN", "program": "dft", "energy_above_hull_meV_per_atom": 61, "magnetic_order": "none"}, "notes_on_the_results": {"notes": ["By Löwdin's projections in the DFT code, Ir's d orbitals hold 8.78 electrons, and dxy + dx²−y² − (dxz + dyz)/2 − dz² is +0.04, with z along the axis of Vzz. These counts move charge from anions to cations, so they compare only between sites with like neighbours, and to about 0.03 electron. A positive imbalance makes Vzz more positive, but uneven p orbitals, which aren't counted, often outweigh it.", "The gradient at Ir is less sure than the known error says.", "At Mg1, Mg2, Mg3 and Cu, a coarser mesh of k-points may change the gradient by up to a quarter, or by 0.04 × 10²¹ V/m² where it is small."]}, "run_times": {"this_property": ["r²SCAN single point with electric field gradients (9 atoms, 3,087 k-points): 1.9 min on 4 vCPUs (Intel Xeon).", "r²SCAN single point with electric field gradients on a coarser k-mesh as a check (9 atoms, 1,536 k-points): 39 s on 4 vCPUs (Intel Xeon).", "r²SCAN single point (9 atoms, 726 k-points): 10 s on 4 vCPUs (AMD EPYC).", "Together these used 11 vCPU-minutes."]}}